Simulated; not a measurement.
{"formula": "Ti2GaN", "space_group": "P6_3/mmc", "property": "the elastic constants, and the bulk, shear and Young's moduli", "method": {"name": "small strains, starting from the crystal as relaxed in revPBE", "program": "our DFT code", "run_in": "revPBE", "as_run": ["Our DFT code strained the relaxed crystal, in revPBE."], "in_general": "The cell is strained slightly along each independent direction, its atoms are relaxed, and the elastic constants are read from the stresses, in the ground state's own method and magnetic order. The moduli are Hill's means for a dense polycrystal at 0 K. They say how a perfect crystal gives at first, and nothing of when it yields or breaks. Our DFT code, VASP or ABINIT gives the forces and stresses, and our own scripts fit the constants to them. Outside our DFT code they also relax the atoms, and they correct VASP's stress for its cutoff."}, "notes": ["Our DFT code strained the relaxed crystal, in revPBE."], "structure": {"cell": {"a": 3.027, "c": 13.424}, "sites": [["Ti", "4f", "1/3", "2/3", 0.5862], ["Ga", "2c", "1/3", "2/3", 0.25], ["N", "2a", 0, 0, 0]], "relaxed_in": "revPBE", "starting_structure": "a calculated one from the Materials Project"}, "values": {"bulk_modulus_in_GPa": 151, "shear_modulus_in_GPa": 106, "Young's_modulus_in_GPa": 258}, "notes_on_the_results": {"notes": ["Elastic constants in GPa (atoms relaxed under strains of about 2%, x along a and y in the plane of a and b): C₁₁ = 288, C₁₂ = 72.4, C₁₃ = 91.9, C₃₃ = 267, C₄₄ = 115.", "A polycrystal, by Hill's mean: bulk modulus 151 GPa, shear modulus 106 GPa, Young's modulus 258 GPa, Poisson's ratio 0.21."]}, "run_times": {"this_calculation": ["Our DFT code, revPBE relaxation in a fixed cell for the elastic constants, 4 runs (8 atoms, 2,420 k-points): from 7 s (3 steps) to 58 s (4 steps) on 16 vCPUs, summing to 2.0 min."]}}